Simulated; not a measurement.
{"material": "amorphous Mg₀.₅Sr₀.₅O₀.₆₁N₀.₂₆ on GaN", "family": "amorphous insulators on GaN and silicon carbide", "design": {"channel": "GaN", "host": "Mg", "guest": "Sr", "share": 0.5, "nitrogen": 0.3}, "what": "one cell of amorphous Mg₀.₅Sr₀.₅O₀.₆₁N₀.₂₆", "formula": "Mg31Sr31N16O38", "method": "Quenched from the melt with the learned potential PET-MAD, which also gave the vibrations, and relaxed with its cell in r²SCAN (our DFT code). The gap with vibrations is from one snapshot, so its difference from the gap at rest is noisy. A gap is at Γ. It passes over one filled level for every 20 anions, and up to as many empty ones that are spread over fewer than ten atoms. The optical permittivity is from r²SCAN in VASP.", "check_against_measurements": {"summary": "Barriers for holes were compared with 18 photoemission values from three groups, mostly of simple oxides on GaN. A change of insulator within one group's values was 0.63 eV off, against 1.03 eV for predicting no change, but among the metal oxides alone it was hardly better than predicting no change. Barriers for electrons failed the same check (1.6 eV off, no better than no change), and oxynitrides, the interface's own dipole and the other properties are unchecked.", "properties": {"barrier for holes": {"bar": "missed, with an error in a change of 0.63 eV, where 0.5 was allowed and predicting no change gives 1.03", "least_change_taken_as_resolved": "0.65 eV"}}, "failed": {"barrier for electrons": "an error in a change of 1.63 eV, against a bar of 0.50 and 1.60 for predicting no change"}}, "caveats": ["By our own rule, a cell is partly crystallised if its cations' strongest Bragg peak is over half a perfect crystal's. Glassy ones have 0.15 to 0.4 of it, and some lie between.", "The hybrid's gaps of these glasses can miss those of real films by about 2 eV either way. Silica's is 9.9 eV against a measured 8.9 (Afanas'ev and Stesmans, 2000), and MgO's barriers on GaN are 2.3 eV for holes and 0.1 for electrons, against a measured 1.2 and 2.8 (Supardan and colleagues, 2019)."], "caution": "Some of these results are doubtful; see the notes after them.", "quench_ps": 13.8, "partly_crystallised": false, "density_g_cm3": 3.772, "optical_permittivity_zz": 9.017, "gap_ev": {"r2scan": 1.946, "hse06": 2.565, "dielectric_dependent_pbe0": 2.358, "dielectric_dependent_pbe0_with_vibrations": 2.414}, "cations": {"Mg": {"anions_around": 3.935, "median_bond_angstrom": 2.047}, "Sr": {"anions_around": 5.0, "median_bond_angstrom": 2.554}}, "largest_force_left_ev_angstrom": 0.024, "structure_from_learned_potential": {"lattice_angstrom": [[12.428, 0.0, 0.0], [0.0, 12.428, 0.0], [0.0, 0.0, 12.428]], "sites_fractional": [["N", 0.6928, 0.7704, 0.8888], ["O", 0.0663, 0.745, 0.0817], ["N", 0.5894, 0.3814, 0.3653], ["O", 0.4043, 0.3712, 0.9479], ["N", 0.5318, 0.9395, 0.4307], ["O", 0.7476, 0.4008, 0.613], ["Sr", 0.7441, 0.4984, 0.4577], ["Sr", 0.2893, 0.6048, 0.3013], ["Sr", 0.7715, 0.7568, 0.4534], ["Sr", 0.9606, 0.3123, 0.1854], ["Sr", 0.5673, 0.4171, 0.0705], ["N", 0.5628, 0.0517, 0.3786], ["O", 0.3266, 0.6063, 0.8496], ["N", 0.1563, 0.8943, 0.609], ["Mg", 0.9854, 0.8849, 0.0009], ["O", 0.1516, 0.0677, 0.7701], ["Mg", 0.1453, 0.0646, 0.6027], ["Mg", 0.218, 0.5426, 0.532], ["Sr", 0.51, 0.1742, 0.2274], ["Sr", 0.6498, 0.423, 0.778], ["O", 0.5672, 0.5598, 0.9413], ["Sr", 0.5778, 0.1669, 0.8181], ["Sr", 0.0154, 0.4925, 0.3762], ["Mg", 0.7121, 0.8857, 0.0034], ["Sr", 0.832, 0.04, 0.8349], ["Sr", 0.3317, 0.2523, 0.7081], ["Mg", 0.7585, 0.8466, 0.2169], ["O", 0.9134, 0.5191, 0.0949], ["O", 0.115, 0.521, 0.9619], ["Mg", 0.8582, 0.0723, 0.1234], ["Mg", 0.1185, 0.2637, 0.4951], ["Mg", 0.5749, 0.6749, 0.8293], ["Sr", 0.3557, 0.0403, 0.4024], ["O", 0.966, 0.8648, 0.8409], ["Sr", 0.3421, 0.9585, 0.7246], ["Sr", 0.2578, 0.4244, 0.0661], ["Mg", 0.0451, 0.1247, 0.0353], ["O", 0.0234, 0.1518, 0.5541], ["N", 0.736, 0.1839, 0.183], ["O", 0.1511, 0.9372, 0.3032], ["Sr", 0.7583, 0.6191, 0.9922], ["O", 0.3763, 0.8045, 0.0293], ["Mg", 0.2022, 0.5157, 0.8261], ["N", 0.3391, 0.2639, 0.278], ["N", 0.3171, 0.4502, 0.428], ["Mg", 0.2109, 0.3713, 0.3073], ["Sr", 0.2024, 0.133, 0.2091], ["O", 0.0838, 0.2823, 0.3376], ["N", 0.1857, 0.2124, 0.0089], ["Mg", 0.3361, 0.283, 0.4467], ["Mg", 0.5224, 0.9266, 0.2642], ["Mg", 0.7537, 0.2251, 0.0221], ["Mg", 0.8612, 0.4923, 0.6798], ["O", 0.1964, 0.3744, 0.7639], ["N", 0.2635, 0.1697, 0.5352], ["O", 0.8434, 0.4256, 0.3062], ["Sr", 0.0738, 0.2359, 0.8216], ["Mg", 0.6157, 0.8768, 0.7878], ["N", 0.9037, 0.1814, 0.9685], ["Sr", 0.8633, 0.2424, 0.6082], ["Mg", 0.7347, 0.3025, 0.3072], ["Mg", 0.0584, 0.5803, 0.1016], ["O", 0.1144, 0.9809, 0.0078], ["O", 0.324, 0.6735, 0.5765], ["O", 0.6716, 0.5697, 0.1659], ["Sr", 0.4852, 0.4874, 0.5429], ["Mg", 0.5768, 0.5516, 0.293], ["Mg", 0.2194, 0.0639, 0.9182], ["Sr", 0.5155, 0.687, 0.0924], ["O", 0.1145, 0.6475, 0.4465], ["O", 0.6142, 0.8655, 0.1489], ["O", 0.5156, 0.5586, 0.7268], ["Sr", 0.2299, 0.8732, 0.1255], ["Sr", 0.9859, 0.8328, 0.2404], ["O", 0.9549, 0.3731, 0.7316], ["Mg", 0.084, 0.4377, 0.6761], ["O", 0.5067, 0.3145, 0.667], ["Sr", 0.0799, 0.7003, 0.8851], ["N", 0.4648, 0.7986, 0.7666], ["O", 0.8039, 0.9397, 0.3497], ["Sr", 0.6984, 0.0024, 0.5366], ["Sr", 0.9334, 0.4241, 0.9213], ["O", 0.2158, 0.8203, 0.8181], ["O", 0.6607, 0.3057, 0.933], ["Sr", 0.4757, 0.9686, 0.0094], ["O", 0.1424, 0.4928, 0.2172], ["Mg", 0.3454, 0.7628, 0.8865], ["O", 0.8739, 0.616, 0.5692], ["N", 0.3824, 0.0965, 0.8738], ["Mg", 0.0966, 0.9188, 0.7658], ["O", 0.6495, 0.9997, 0.9012], ["Mg", 0.7223, 0.0788, 0.3164], ["Sr", 0.5175, 0.7807, 0.5431], ["O", 0.7827, 0.1837, 0.4244], ["O", 0.8387, 0.7063, 0.2811], ["O", 0.7246, 0.1255, 0.6844], ["O", 0.9974, 0.1175, 0.1868], ["Mg", 0.3422, 0.2288, 0.9605], ["Mg", 0.4402, 0.5, 0.868], ["Mg", 0.0246, 0.6502, 0.5756], ["Mg", 0.3966, 0.6559, 0.7133], ["O", 0.8191, 0.549, 0.8196], ["Mg", 0.2046, 0.7457, 0.6724], ["O", 0.605, 0.6339, 0.4362], ["N", 0.4334, 0.531, 0.1989], ["Sr", 0.9697, 0.0882, 0.3773], ["Sr", 0.2024, 0.8183, 0.4434], ["O", 0.3977, 0.0049, 0.197], ["Sr", 0.8277, 0.7437, 0.7487], ["Sr", 0.6123, 0.2451, 0.5236], ["Mg", 0.4312, 0.4018, 0.3027], ["O", 0.6943, 0.8403, 0.6377], ["N", 0.852, 0.9091, 0.0928], ["Mg", 0.818, 0.559, 0.2156], ["N", 0.1168, 0.6019, 0.6998], ["O", 0.0982, 0.4193, 0.5271]]}, "structure_after_r2scan": {"lattice_angstrom": [[12.538, -0.421, -0.117], [-0.421, 12.0, -0.009], [-0.117, -0.009, 12.601]], "sites_fractional": [["N", 0.702, 0.8213, 0.8713], ["O", 0.0591, 0.7386, 0.0814], ["N", 0.5904, 0.3732, 0.3588], ["O", 0.4191, 0.3794, 0.9406], ["N", 0.5241, 0.9503, 0.4228], ["O", 0.7592, 0.4046, 0.6262], ["Sr", 0.7524, 0.4936, 0.4645], ["Sr", 0.2985, 0.5998, 0.3018], ["Sr", 0.7845, 0.7567, 0.4505], ["Sr", 0.9549, 0.3127, 0.1804], ["Sr", 0.5806, 0.4253, 0.0583], ["N", 0.5579, 0.0549, 0.3676], ["O", 0.3347, 0.6129, 0.8352], ["N", 0.1055, 0.858, 0.6123], ["Mg", 0.9924, 0.8733, 0.006], ["O", 0.1413, 0.0617, 0.7719], ["Mg", 0.1197, 0.0477, 0.6083], ["Mg", 0.218, 0.5399, 0.533], ["Sr", 0.5035, 0.1786, 0.2224], ["Sr", 0.6531, 0.4461, 0.7724], ["O", 0.5768, 0.5843, 0.9367], ["Sr", 0.582, 0.1745, 0.8187], ["Sr", 0.0209, 0.4831, 0.3829], ["Mg", 0.7029, 0.908, 0.017], ["Sr", 0.8325, 0.018, 0.8587], ["Sr", 0.3297, 0.2539, 0.7084], ["Mg", 0.7624, 0.8409, 0.2174], ["O", 0.91, 0.5149, 0.0871], ["O", 0.1279, 0.5203, 0.9658], ["Mg", 0.8654, 0.0686, 0.1243], ["Mg", 0.1094, 0.2539, 0.5058], ["Mg", 0.5769, 0.7114, 0.8348], ["Sr", 0.3441, 0.0387, 0.3896], ["O", 0.9625, 0.853, 0.8519], ["Sr", 0.3418, 0.9671, 0.7186], ["Sr", 0.2665, 0.426, 0.0631], ["Mg", 0.0508, 0.1237, 0.0389], ["O", 0.003, 0.1414, 0.5609], ["N", 0.7547, 0.1868, 0.1881], ["O", 0.1785, 0.924, 0.2967], ["Sr", 0.7716, 0.6611, 0.9912], ["O", 0.3836, 0.7969, 0.0247], ["Mg", 0.2027, 0.5232, 0.8282], ["N", 0.3318, 0.2437, 0.2954], ["N", 0.3186, 0.4469, 0.4334], ["Mg", 0.2043, 0.3549, 0.3046], ["Sr", 0.2098, 0.1085, 0.1928], ["O", 0.0695, 0.2812, 0.3507], ["N", 0.1974, 0.2122, 0.0059], ["Mg", 0.319, 0.2758, 0.4556], ["Mg", 0.5113, 0.9179, 0.2557], ["Mg", 0.7405, 0.1971, 0.0214], ["Mg", 0.8821, 0.5048, 0.6875], ["O", 0.203, 0.3768, 0.7637], ["N", 0.2481, 0.1529, 0.5423], ["O", 0.8447, 0.4324, 0.3072], ["Sr", 0.0785, 0.2409, 0.8373], ["Mg", 0.624, 0.9025, 0.7431], ["N", 0.9087, 0.1811, 0.9817], ["Sr", 0.8515, 0.2338, 0.6256], ["Mg", 0.7354, 0.3048, 0.3071], ["Mg", 0.0622, 0.571, 0.0995], ["O", 0.1215, 0.978, 0.0208], ["O", 0.3171, 0.6837, 0.5829], ["O", 0.6776, 0.5779, 0.1602], ["Sr", 0.4911, 0.4869, 0.5438], ["Mg", 0.5866, 0.5431, 0.2889], ["Mg", 0.2184, 0.0559, 0.9149], ["Sr", 0.5136, 0.6854, 0.0992], ["O", 0.1212, 0.6421, 0.4503], ["O", 0.6168, 0.8663, 0.1522], ["O", 0.5221, 0.5765, 0.7213], ["Sr", 0.2376, 0.851, 0.1192], ["Sr", 0.9964, 0.8433, 0.237], ["O", 0.9533, 0.3677, 0.7439], ["Mg", 0.0839, 0.4319, 0.6816], ["O", 0.5134, 0.3138, 0.6618], ["Sr", 0.0308, 0.6639, 0.8793], ["N", 0.4686, 0.8235, 0.7682], ["O", 0.7957, 0.945, 0.3467], ["Sr", 0.6988, 0.0023, 0.522], ["Sr", 0.8838, 0.3943, 0.9247], ["O", 0.218, 0.8289, 0.8204], ["O", 0.6915, 0.3222, 0.9298], ["Sr", 0.4771, 0.9749, 0.9996], ["O", 0.1433, 0.48, 0.2145], ["Mg", 0.3444, 0.7688, 0.8822], ["O", 0.8803, 0.6271, 0.5714], ["N", 0.3834, 0.1003, 0.8669], ["Mg", 0.0886, 0.903, 0.7721], ["O", 0.6637, 0.0588, 0.9637], ["Mg", 0.7149, 0.0779, 0.3073], ["Sr", 0.515, 0.7767, 0.5128], ["O", 0.7703, 0.1895, 0.4333], ["O", 0.8476, 0.7114, 0.2793], ["O", 0.7002, 0.0674, 0.7074], ["O", 0.0068, 0.107, 0.1897], ["Mg", 0.3497, 0.2324, 0.9548], ["Mg", 0.4475, 0.515, 0.8607], ["Mg", 0.0319, 0.6816, 0.5782], ["Mg", 0.407, 0.6743, 0.7072], ["O", 0.8362, 0.5731, 0.8232], ["Mg", 0.2005, 0.7356, 0.6897], ["O", 0.6155, 0.6269, 0.4305], ["N", 0.4352, 0.5166, 0.1991], ["Sr", 0.95, 0.1079, 0.3763], ["Sr", 0.206, 0.8181, 0.4547], ["O", 0.4003, 0.0057, 0.1803], ["Sr", 0.8245, 0.7582, 0.73], ["Sr", 0.5904, 0.2324, 0.5042], ["Mg", 0.4279, 0.3915, 0.3091], ["O", 0.6879, 0.8301, 0.6091], ["N", 0.8529, 0.9, 0.0886], ["Mg", 0.8241, 0.5613, 0.2104], ["N", 0.1007, 0.5983, 0.7086], ["O", 0.1003, 0.4107, 0.5369]]}, "notes_on_the_results": {"known_limit": "Against 12 measured cases on GaN and SiC, ten of this method's conduction edges were within about 0.8 eV, as often high as low. MgO's was about 3 eV too low, and that of an oxide of Al and Ti 1.5 eV too high. So a change in the barrier for electrons between insulators was no better than predicting none. "}, "run_times": ["r²SCAN and HSE06 on the channel's crystal in our DFT code (4 atoms): 11 s on 16 vCPUs (Intel Xeon).", "melt, quench and vibrations of the glass with PET-MAD, 6 runs (116 atoms): 2,055 to 2,595 s each on 4 vCPUs (AMD EPYC).", "r²SCAN relaxation of the glass in our DFT code, 6 runs (116 atoms): 196 to 505 s each on 16 vCPUs (AMD EPYC, Intel Xeon).", "levels of the glass in our DFT code, once with HSE06 and twice with dielectric-dependent PBE0, 5 runs (116 atoms): 352 to 1,604 s each on 16 vCPUs (AMD EPYC, Intel Xeon).", "melt and quench of the insulator on the channel with PET-MAD, 10 runs (303 atoms): 872 to 2,038 s each on 16 vCPUs (AMD EPYC, Intel Xeon).", "r²SCAN relaxation of the stack in our DFT code, 10 runs (393 atoms): 488 to 1,512 s each on 16 vCPUs (AMD EPYC, Intel Xeon)."]}